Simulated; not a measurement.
{"formula": "LaAl12O19", "space_group": "P6_3mc", "property": "magnetic moments under pressure", "method": {"name": "r²SCAN, from cells of slightly less and more volume with the shape and atoms relaxed, at 0 K", "program": "dft", "known_error": "In our tests of r²SCAN on three strongly magnetic metals, the net moment's fall with pressure was within 12% of the measured one in two of them, but three times too small in YFe₂, and in 29 crystals whose d ln m/d ln V was 1 or more, another meta-GGA found no magnetic order in half, and typically differed by a factor of two in the rest."}, "notes": ["The remaining notes are on the crystal's structure and ground state.", "Without a U, r²SCAN can turn an insulating oxide or halide with moments into a metal.", "r²SCAN can give a metal moments that are too large, or that the real one lacks, and can choose the wrong order."], "caution": "Some of these results are doubtful; see the notes after them.", "structure": {"cell": {"a": 5.584, "c": 22.158}, "sites": [["La", "2b", "1/3", "2/3", -0.0001], ["Al", "2a", 0, 0, 0.0149], ["Al", "2a", 0, 0, 0.2513], ["Al", "2b", "1/3", "2/3", 0.2781], ["Al", "2b", "1/3", "2/3", 0.4416], ["Al", "2b", "1/3", "2/3", 0.5612], ["Al", "2b", "1/3", "2/3", 0.7244], ["Al", "6c", 0.1673, 0.8327, 0.8593], ["Al", "6c", 0.1692, 0.8308, 0.1438], ["O", "2a", 0, 0, 0.1019], ["O", "2a", 0, 0, 0.3968], ["O", "2b", "1/3", "2/3", 0.1956], ["O", "2b", "1/3", "2/3", 0.8069], ["O", "6c", 0.1545, 0.8455, 0.6985], ["O", "6c", 0.1557, 0.8443, 0.3023], ["O", "6c", 0.1815, 0.8185, 0.5022], ["O", "6c", 0.4968, 0.5032, 0.1028], ["O", "6c", 0.4969, 0.5031, 0.9002]], "relaxed_in": "r²SCAN", "starting_structure": "a calculated one from the Materials Project"}, "values": {"log_moment_slope_with_log_volume": null, "hydrostatic_bulk_modulus_GPa": 205}, "ground_state": {"method": "r²SCAN", "program": "dft", "energy_above_hull_meV_per_atom": 68, "magnetic_order": "ferromagnetic", "kind_of_order_is_decided_in_this_method": false}, "notes_on_the_results": {"notes": ["With 2% less and more volume (steps of 0.02 in ln V), and the shape and atoms relaxed, in the same magnetic order, the pressure changes by +4.26 and −3.93 GPa, which is a bulk modulus of 205 GPa. Each 1% of volume changes a by 0.27% and c by 0.46%.", "The moments are too weak for a slope, at 0.021 μB per atom. From the squeezed cell to the stretched one, the integral of the spin density's size is 0.022, 0.021 and 0.021 μB per atom.", "Its elastic constants didn't settle whether the structure is mechanically stable, and these results are for it with its symmetry kept.", "The remaining notes are on the crystal's structure and ground state.", "The magnetic order is undecided, since the lowest states are too close to rank with confidence.", "A distortion to a lower symmetry strains the crystal by up to 0.6% and shifts atoms by up to 0.08 Å, which is averaged out in the structure that is given.", "The ground state's Fermi level lies about 0.8 eV above a gap of about 5.7 eV, with 2 electrons between them for every 64 atoms."]}, "run_times": {"this_property": ["r²SCAN relaxation in a fixed cell, 8 runs (64 atoms, 168 k-points, spin-polarised): from 5.9 min (5 steps) to 13 min (9 steps) on 16 vCPUs (AMD EPYC), summing to 73 min."]}}